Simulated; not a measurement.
{"material": "monolayer GaS on Ti(10-11)", "family": "contacts to monolayer semiconductors", "design": {"channel": "GaS", "contact": "Ti", "face": "(10-11)"}, "system": "monolayer GaS on Ti(10-11)", "channel": "GaS", "contact": "Ti", "contact_structure": "hcp", "contact_face": "(10-11)", "method": "One unstrained sheet on a slab of the contact, relaxed in r²SCAN+rVV10 by our DFT code, with 0.1 eV of Gaussian smearing, from a structure that the learned potential PET-MAD had chosen and relaxed. The free sheet's HSE06 band edges, with spin–orbit shifts from r²SCAN in VASP, are placed by the electrostatic potential at the sheet's innermost atoms. The values are the cells' weighted mean.", "check_against_measurements": {"summary": "Against published spectra of 18 monolayers on clean conductors (such as those of Bruix et al.), hole barriers were 0.20 eV off (root mean square, and 0.64 at worst), and the change from one channel to another 0.13 eV off, while three monolayer transistors' electron barriers (Xing et al. and Liu et al.) were 0.16 to 0.63 eV under the calculated ones. The change from one contact to another is much less sure: in those spectra it was 0.23 eV off, no better than predicting no change (0.20), and in devices, mostly of thicker flakes that were calculated as one sheet, it was 0.34 eV off against 0.42, a gain that rests on one laboratory's series, with only 5 of 14 large calculated changes measured at half their size or more. One more measured contact gave no result, as its relaxation didn't settle. A later comparison, with one spectrum each of MoSSe, WSSe, PtTe₂, phosphorene, arsenene and PbI₂ (such as that of Sakano et al.), was worse: their hole barriers were 0.38 eV off (0.73 for phosphorene), and a change of channel 0.41 eV, against 0.73 for predicting none. Beyond those, only the dichalcogenides of Mo and W, PtSe₂, InSe and GaSe were compared. The other properties, the metallic compounds and most of the other contacts weren't.", "properties": {"electron barrier": {"bar": "missed, with an error of 0.23 eV in a change of contact in spectra, against 0.20 for predicting no change, though it met the bar in devices and, over all the spectra, for a change of channel", "least_change_taken_as_resolved": "0.45 eV"}, "hole barrier": {"bar": "missed, with an error of 0.23 eV in a change of contact in spectra, against 0.20 for predicting no change, though it met the bar in devices and, over all the spectra, for a change of channel", "least_change_taken_as_resolved": "0.45 eV"}}, "failed": {"a barrier's change between two contacts, against spectra": "an error in a change of 0.23 eV, against a bar of 0.40 and 0.20 for predicting no change, though it beat that against devices"}}, "limits": "This is an ideal, clean and static contact to an undoped sheet, unlike a metal that is evaporated straight onto one. The free sheet's edges are moved rigidly, which leaves out the contact's screening of the gap and the mixing of their states. Barriers read from transistors can be far lower. Only pure Fe, Co and Ni have spin, and no charge density wave is looked for, though a contact's free top layer can relax into one. The sheet can shift one thin slab's work function by up to about 0.3 eV.", "caution": "Some of these results are doubtful; see the notes after them.", "definitions": "The electron barrier is the sheet's conduction edge less the Fermi level, and the hole barrier the Fermi level less its valence edge. The spacing is between the two facing planes of atoms. The work of separation parts the two without letting either relax.", "free_sheet": {"structure": "GaSe type", "lattice_A": [3.576, 3.576], "ionisation_energy_eV": 6.808, "electron_affinity_eV": 3.534}, "values": {"electron_barrier_eV": 1.631, "hole_barrier_eV": 1.644, "work_function_of_slab_underside_eV": 4.122, "vacuum_level_change_on_adding_sheet_eV": 1.025, "rigid_work_of_separation_J_per_m2": 6.599, "spacing_between_outer_planes_A": 1.468}, "cells": [{"contact_thickness": "8 planes", "contact_strains": [0.0421, -0.0367], "area_A2": 155.04, "weight": 0.5, "values": {"electron_barrier_eV": 1.746, "hole_barrier_eV": 1.528, "work_function_of_slab_underside_eV": 4.133, "vacuum_level_change_on_adding_sheet_eV": 1.15, "rigid_work_of_separation_J_per_m2": 6.912, "spacing_between_outer_planes_A": 1.532}, "largest_force_eV_per_A": 0.02, "structure_from_learned_potential": {"cell_A": [[-7.152, 0.0, 0.0], [1.788, -21.678, 0.0], [0.0, 0.0, 28.411]], "symbols": ["Ga", "Ga", "S", "S", "Ga", "Ga", "S", "S", "Ga", "Ga", "S", "S", "Ga", "Ga", "S", "S", "Ga", "Ga", "S", "S", "Ga", "Ga", "S", "S", "Ga", "Ga", "S", "S", "Ga", "Ga", "S", "S", "Ga", "Ga", "S", "S", "Ga", "Ga", "S", "S", "Ga", "Ga", "S", "S", "Ga", "Ga", "S", "S", "Ga", "Ga", "S", "S", "Ga", "Ga", "S", "S", "Ti", "Ti", "Ti", "Ti", "Ti", "Ti", "Ti", "Ti", "Ti", "Ti", "Ti", "Ti", "Ti", "Ti", "Ti", "Ti", "Ti", "Ti", "Ti", "Ti", "Ti", "Ti", "Ti", "Ti", "Ti", "Ti", "Ti", "Ti", "Ti", "Ti", "Ti", "Ti", "Ti", "Ti", "Ti", "Ti", "Ti", "Ti", "Ti", "Ti", "Ti", "Ti", "Ti", "Ti", "Ti", "Ti", "Ti", "Ti", "Ti", "Ti", "Ti", "Ti", "Ti", "Ti", "Ti", "Ti", "Ti", "Ti", "Ti", "Ti", "Ti", "Ti", "Ti", "Ti", "Ti", "Ti", "Ti", "Ti", "Ti", "Ti", "Ti", "Ti", "Ti", "Ti", "Ti", "Ti", "Ti", "Ti", "Ti", "Ti"], "positions_A": [[-9.2, -21.25, 19.416], [-9.192, -21.77, 16.98], [-9.214, -19.101, 20.279], [-9.139, -20.208, 15.295], [-10.976, -17.972, 19.26], [-10.757, -17.294, 16.92], [-11.093, -16.002, 20.603], [-10.744, -17.484, 14.529], [-5.581, -21.167, 19.434], [-5.382, -21.39, 16.974], [-5.665, -19.001, 20.214], [-5.756, -19.779, 15.268], [-7.476, -17.888, 19.264], [-8.278, -17.384, 17.029], [-7.534, -16.033, 20.758], [-6.743, -16.443, 15.513], [-9.264, -14.812, 19.761], [-9.606, -15.082, 17.394], [-9.261, -12.737, 20.776], [-9.468, -13.335, 15.823], [-11.036, -11.84, 19.51], [-11.405, -12.668, 17.163], [-11.005, -9.791, 20.62], [-11.206, -10.577, 15.551], [-5.835, -14.983, 19.6], [-5.095, -15.179, 17.274], [-5.75, -12.845, 20.576], [-6.356, -13.022, 15.393], [-7.533, -11.824, 19.486], [-7.812, -11.981, 16.997], [-7.44, -9.697, 20.414], [-7.725, -10.166, 15.57], [-9.271, -8.423, 19.735], [-9.695, -7.143, 17.625], [-9.21, -6.686, 21.388], [-8.845, -7.026, 15.457], [-10.938, -5.477, 20.39], [-11.219, -5.155, 17.936], [-11.046, -3.343, 21.392], [-9.8, -3.922, 15.803], [-5.55, -8.516, 19.671], [-5.273, -7.321, 17.521], [-5.556, -6.762, 21.293], [-5.267, -7.781, 15.243], [-7.373, -5.558, 20.472], [-7.389, -5.876, 17.997], [-7.456, -3.397, 21.411], [-6.196, -4.414, 15.188], [-9.249, -2.703, 20.069], [-8.566, -3.215, 17.711], [-9.168, -0.386, 20.582], [-8.932, -1.083, 16.225], [-5.69, -2.666, 20.019], [-6.116, -3.743, 17.804], [-5.624, -0.365, 20.638], [-5.631, -1.203, 15.727], [-0.23, -0.271, 14.094], [-2.124, -2.242, 13.985], [-4.023, -4.293, 13.916], [-5.817, -6.198, 13.699], [-0.433, -8.335, 13.968], [-2.319, -10.479, 13.927], [-4.253, -12.523, 14.112], [0.766, -14.771, 13.836], [-1.335, -17.162, 13.893], [-3.8, -19.784, 13.777], [-0.391, -19.932, 13.53], [-4.243, -0.452, 13.694], [-6.262, -2.685, 13.591], [-1.175, -5.022, 14.01], [-3.149, -7.106, 13.591], [-4.874, -9.401, 13.607], [0.329, -11.432, 13.643], [-1.646, -13.412, 13.484], [-3.721, -15.418, 13.394], [-5.769, -17.715, 13.623], [-5.351, -19.843, 11.671], [-1.954, -0.332, 11.671], [-3.921, -2.5, 11.671], [-5.888, -4.668, 11.671], [-0.703, -6.836, 11.671], [-2.67, -9.004, 11.671], [-4.636, -11.172, 11.671], [0.549, -13.339, 11.671], [-1.418, -15.507, 11.671], [-3.385, -17.675, 11.671], [-0.462, -18.092, 11.397], [-2.429, -20.259, 11.397], [-6.184, -0.749, 11.397], [-0.999, -2.917, 11.397], [-2.965, -5.085, 11.397], [-4.932, -7.253, 11.397], [0.253, -9.42, 11.397], [-1.714, -11.588, 11.397], [-3.681, -13.756, 11.397], [-5.647, -15.924, 11.397], [-5.339, -18.007, 9.451], [-0.154, -20.175, 9.451], [-3.908, -0.665, 9.451], [-5.875, -2.833, 9.451], [-0.69, -5.001, 9.451], [-2.657, -7.168, 9.451], [-4.624, -9.336, 9.451], [0.561, -11.504, 9.451], [-1.405, -13.672, 9.451], [-3.372, -15.84, 9.451], [-0.45, -16.256, 9.051], [-2.416, -18.424, 9.051], [-4.383, -20.592, 9.051], [-0.986, -1.082, 9.051], [-2.953, -3.25, 9.051], [-4.92, -5.417, 9.051], [0.265, -7.585, 9.051], [-1.701, -9.753, 9.051], [-3.668, -11.921, 9.051], [-5.635, -14.088, 9.051], [-5.326, -16.172, 7.354], [-0.141, -18.34, 7.354], [-2.108, -20.508, 7.354], [-5.863, -0.998, 7.354], [-0.678, -3.165, 7.354], [-2.644, -5.333, 7.354], [-4.611, -7.501, 7.354], [0.574, -9.669, 7.354], [-1.393, -11.836, 7.354], [-3.36, -14.004, 7.354], [-0.437, -14.421, 7.0], [-2.404, -16.589, 7.0], [-4.371, -18.757, 7.0], [0.814, -20.924, 7.0], [-2.94, -1.414, 7.0], [-4.907, -3.582, 7.0], [0.278, -5.75, 7.0], [-1.689, -7.918, 7.0], [-3.656, -10.086, 7.0], [-5.622, -12.253, 7.0]]}, "structure_after_dft": {"cell_A": [[-7.152, 0.0, 0.0], [1.788, -21.678, 0.0], [0.0, 0.0, 28.411]], "symbols": ["Ga", "Ga", "S", "S", "Ga", "Ga", "S", "S", "Ga", "Ga", "S", "S", "Ga", "Ga", "S", "S", "Ga", "Ga", "S", "S", "Ga", "Ga", "S", "S", "Ga", "Ga", "S", "S", "Ga", "Ga", "S", "S", "Ga", "Ga", "S", "S", "Ga", "Ga", "S", "S", "Ga", "Ga", "S", "S", "Ga", "Ga", "S", "S", "Ga", "Ga", "S", "S", "Ga", "Ga", "S", "S", "Ti", "Ti", "Ti", "Ti", "Ti", "Ti", "Ti", "Ti", "Ti", "Ti", "Ti", "Ti", "Ti", "Ti", "Ti", "Ti", "Ti", "Ti", "Ti", "Ti", "Ti", "Ti", "Ti", "Ti", "Ti", "Ti", "Ti", "Ti", "Ti", "Ti", "Ti", "Ti", "Ti", "Ti", "Ti", "Ti", "Ti", "Ti", "Ti", "Ti", "Ti", "Ti", "Ti", "Ti", "Ti", "Ti", "Ti", "Ti", "Ti", "Ti", "Ti", "Ti", "Ti", "Ti", "Ti", "Ti", "Ti", "Ti", "Ti", "Ti", "Ti", "Ti", "Ti", "Ti", "Ti", "Ti", "Ti", "Ti", "Ti", "Ti", "Ti", "Ti", "Ti", "Ti", "Ti", "Ti", "Ti", "Ti", "Ti", "Ti"], "positions_A": [[-9.012, -20.845, 19.45], [-9.011, -21.659, 17.071], [-8.979, -18.684, 20.317], [-9.104, -20.189, 15.265], [-10.789, -17.45, 19.555], [-10.703, -16.502, 17.342], [-10.823, -15.658, 21.144], [-10.841, -17.351, 15.182], [-5.394, -20.792, 19.468], [-5.404, -21.48, 17.075], [-5.497, -18.617, 20.262], [-5.748, -19.91, 15.354], [-7.282, -17.32, 19.465], [-7.52, -15.996, 17.418], [-7.329, -15.54, 21.061], [-7.314, -17.058, 15.37], [-9.151, -14.44, 20.088], [-9.511, -14.321, 17.574], [-9.042, -12.217, 20.734], [-10.302, -13.883, 15.236], [-10.93, -11.359, 19.654], [-11.915, -12.116, 17.483], [-10.642, -9.235, 20.51], [-12.117, -11.035, 15.268], [-5.445, -14.448, 20.164], [-5.254, -14.694, 17.756], [-5.479, -12.259, 21.034], [-7.107, -13.359, 14.965], [-7.127, -11.529, 19.5], [-7.28, -13.067, 17.379], [-7.112, -9.26, 20.119], [-8.522, -10.408, 15.442], [-8.939, -7.959, 19.498], [-9.054, -6.497, 17.475], [-8.901, -6.278, 21.2], [-8.431, -6.854, 15.183], [-10.744, -5.081, 20.375], [-10.734, -4.513, 17.94], [-10.731, -2.948, 21.416], [-9.876, -3.979, 15.27], [-5.222, -8.0, 19.618], [-4.76, -6.754, 17.56], [-5.328, -6.332, 21.318], [-4.59, -7.661, 15.41], [-7.066, -5.083, 20.377], [-6.823, -5.208, 17.877], [-7.103, -3.015, 21.547], [-6.246, -4.487, 15.001], [-8.869, -2.249, 20.22], [-8.378, -3.126, 17.961], [-8.972, 0.043, 20.65], [-8.908, -1.241, 16.291], [-5.418, -2.117, 20.198], [-5.569, -2.928, 17.854], [-5.421, 0.142, 20.765], [-5.504, -1.223, 15.911], [-0.116, -0.302, 14.092], [-2.145, -2.175, 13.866], [-4.25, -4.489, 13.664], [-6.203, -6.691, 13.947], [-0.99, -8.772, 13.804], [-2.977, -10.997, 13.819], [-4.943, -13.129, 13.853], [0.297, -15.388, 13.748], [-1.773, -17.638, 13.738], [-3.832, -19.726, 13.825], [-0.297, -20.087, 13.564], [-4.389, -0.389, 13.662], [-6.299, -2.621, 13.497], [-1.126, -4.827, 13.656], [-3.152, -6.966, 13.562], [-5.1, -9.173, 13.573], [0.16, -11.261, 13.66], [-1.773, -13.466, 13.413], [-3.773, -15.586, 13.516], [-5.64, -17.796, 13.693], [-5.351, -19.843, 11.596], [-1.954, -0.332, 11.596], [-3.921, -2.5, 11.596], [-5.888, -4.668, 11.596], [-0.703, -6.836, 11.596], [-2.67, -9.004, 11.596], [-4.636, -11.172, 11.596], [0.549, -13.339, 11.596], [-1.418, -15.507, 11.596], [-3.385, -17.675, 11.596], [-0.462, -18.092, 11.36], [-2.429, -20.259, 11.36], [-6.184, -0.749, 11.36], [-0.999, -2.917, 11.36], [-2.965, -5.085, 11.36], [-4.932, -7.253, 11.36], [0.253, -9.42, 11.36], [-1.714, -11.588, 11.36], [-3.681, -13.756, 11.36], [-5.647, -15.924, 11.36], [-5.339, -18.007, 9.394], [-0.154, -20.175, 9.394], [-3.908, -0.665, 9.394], [-5.875, -2.833, 9.394], [-0.69, -5.001, 9.394], [-2.657, -7.168, 9.394], [-4.624, -9.336, 9.394], [0.561, -11.504, 9.394], [-1.405, -13.672, 9.394], [-3.372, -15.84, 9.394], [-0.45, -16.256, 9.066], [-2.416, -18.424, 9.066], [-4.383, -20.592, 9.066], [-0.986, -1.082, 9.066], [-2.953, -3.25, 9.066], [-4.92, -5.417, 9.066], [0.265, -7.585, 9.066], [-1.701, -9.753, 9.066], [-3.668, -11.921, 9.066], [-5.635, -14.088, 9.066], [-5.326, -16.172, 7.293], [-0.141, -18.34, 7.293], [-2.108, -20.508, 7.293], [-5.863, -0.998, 7.293], [-0.678, -3.165, 7.293], [-2.644, -5.333, 7.293], [-4.611, -7.501, 7.293], [0.574, -9.669, 7.293], [-1.393, -11.836, 7.293], [-3.36, -14.004, 7.293], [-0.437, -14.421, 6.962], [-2.404, -16.589, 6.962], [-4.371, -18.757, 6.962], [0.814, -20.924, 6.962], [-2.94, -1.414, 6.962], [-4.907, -3.582, 6.962], [0.278, -5.75, 6.962], [-1.689, -7.918, 6.962], [-3.656, -10.086, 6.962], [-5.622, -12.253, 6.962]]}}, {"contact_thickness": "10 planes", "contact_strains": [0.0421, -0.0367], "area_A2": 155.04, "weight": 0.5, "values": {"electron_barrier_eV": 1.515, "hole_barrier_eV": 1.759, "work_function_of_slab_underside_eV": 4.111, "vacuum_level_change_on_adding_sheet_eV": 0.9, "rigid_work_of_separation_J_per_m2": 6.286, "spacing_between_outer_planes_A": 1.405}, "largest_force_eV_per_A": 0.019, "structure_from_learned_potential": {"cell_A": [[-7.152, 0.0, 0.0], [1.788, -21.678, 0.0], [0.0, 0.0, 30.322]], "symbols": ["Ga", "Ga", "S", "S", "Ga", "Ga", "S", "S", "Ga", "Ga", "S", "S", "Ga", "Ga", "S", "S", "Ga", "Ga", "S", "S", "Ga", "Ga", "S", "S", "Ga", "Ga", "S", "S", "Ga", "Ga", "S", "S", "Ga", "Ga", "S", "S", "Ga", "Ga", "S", "S", "Ga", "Ga", "S", "S", "Ga", "Ga", "S", "S", "Ga", "Ga", "S", "S", "Ga", "Ga", "S", "S", "Ti", "Ti", "Ti", "Ti", "Ti", "Ti", "Ti", "Ti", "Ti", "Ti", "Ti", "Ti", "Ti", "Ti", "Ti", "Ti", "Ti", "Ti", "Ti", "Ti", "Ti", "Ti", "Ti", "Ti", "Ti", "Ti", "Ti", "Ti", "Ti", "Ti", "Ti", "Ti", "Ti", "Ti", "Ti", "Ti", "Ti", "Ti", "Ti", "Ti", "Ti", "Ti", "Ti", "Ti", "Ti", "Ti", "Ti", "Ti", "Ti", "Ti", "Ti", "Ti", "Ti", "Ti", "Ti", "Ti", "Ti", "Ti", "Ti", "Ti", "Ti", "Ti", "Ti", "Ti", "Ti", "Ti", "Ti", "Ti", "Ti", "Ti", "Ti", "Ti", "Ti", "Ti", "Ti", "Ti", "Ti", "Ti", "Ti", "Ti", "Ti", "Ti", "Ti", "Ti", "Ti", "Ti", "Ti", "Ti", "Ti", "Ti", "Ti", "Ti", "Ti", "Ti", "Ti", "Ti", "Ti", "Ti", "Ti", "Ti"], "positions_A": [[-4.49, -19.967, 21.969], [-4.556, -20.12, 19.368], [-4.494, -17.815, 22.916], [-3.58, -17.527, 17.097], [-6.307, -16.843, 21.799], [-6.183, -17.806, 19.583], [-6.128, -14.682, 22.636], [-7.15, -13.274, 17.278], [-0.911, -19.822, 22.18], [-0.179, -19.986, 19.83], [-0.955, -17.674, 23.056], [0.166, -16.868, 17.632], [-2.683, -16.912, 21.701], [-3.691, -17.677, 19.54], [-2.623, -14.756, 22.62], [-3.092, -14.372, 17.707], [-4.337, -13.647, 21.524], [-4.211, -12.868, 19.22], [-4.252, -11.572, 22.721], [-4.851, -10.836, 16.62], [-6.146, -10.553, 21.798], [-5.564, -10.77, 19.346], [-6.005, -8.416, 22.806], [-5.876, -7.804, 17.748], [-0.782, -13.682, 21.653], [-1.375, -13.186, 19.302], [-0.696, -11.669, 22.941], [-0.898, -10.258, 17.712], [-2.351, -10.482, 21.839], [-2.482, -10.878, 19.423], [-2.395, -8.376, 22.86], [-2.365, -7.552, 17.896], [-4.19, -7.548, 21.542], [-4.032, -8.693, 19.324], [-4.228, -5.394, 22.544], [-4.088, -5.053, 18.308], [-6.022, -4.138, 21.752], [-5.748, -3.782, 19.332], [-6.051, -2.292, 23.125], [-5.357, -2.108, 17.697], [-0.616, -7.42, 21.725], [-0.493, -7.154, 19.227], [-0.637, -5.3, 22.716], [-0.326, -4.969, 18.182], [-2.429, -4.205, 21.725], [-2.21, -4.03, 19.271], [-2.549, -2.338, 23.082], [-1.914, -1.906, 18.274], [-4.331, -1.166, 22.027], [-3.311, -0.503, 19.797], [-4.485, 0.81, 23.216], [-3.432, 1.076, 17.808], [-0.751, -1.172, 22.205], [-0.499, -0.521, 19.889], [-0.874, 0.85, 23.322], [-0.344, 1.626, 16.366], [0.065, -0.464, 17.317], [-1.814, -2.13, 15.924], [-3.906, -3.775, 16.24], [-5.704, -5.937, 16.267], [-0.675, -8.36, 16.264], [-2.614, -10.706, 16.043], [-4.759, -13.136, 16.394], [0.445, -15.179, 15.981], [-1.471, -17.442, 15.997], [-3.435, -19.823, 16.45], [-0.705, -20.01, 15.655], [-4.156, -0.653, 16.058], [-6.337, -2.635, 15.546], [-1.06, -4.776, 15.764], [-3.072, -6.827, 15.733], [-5.132, -8.806, 15.6], [0.105, -11.302, 15.8], [-1.91, -13.402, 15.727], [-3.757, -15.589, 15.68], [-5.684, -17.791, 15.78], [-5.351, -19.843, 13.915], [-1.954, -0.332, 13.915], [-3.921, -2.5, 13.915], [-5.888, -4.668, 13.915], [-0.703, -6.836, 13.915], [-2.67, -9.004, 13.915], [-4.636, -11.172, 13.915], [0.549, -13.339, 13.915], [-1.418, -15.507, 13.915], [-3.385, -17.675, 13.915], [-0.462, -18.092, 13.532], [-2.429, -20.259, 13.532], [-6.184, -0.749, 13.532], [-0.999, -2.917, 13.532], [-2.965, -5.085, 13.532], [-4.932, -7.253, 13.532], [0.253, -9.42, 13.532], [-1.714, -11.588, 13.532], [-3.681, -13.756, 13.532], [-5.647, -15.924, 13.532], [-5.339, -18.007, 11.699], [-0.154, -20.175, 11.699], [-3.908, -0.665, 11.699], [-5.875, -2.833, 11.699], [-0.69, -5.001, 11.699], [-2.657, -7.168, 11.699], [-4.624, -9.336, 11.699], [0.561, -11.504, 11.699], [-1.405, -13.672, 11.699], [-3.372, -15.84, 11.699], [-0.45, -16.256, 11.296], [-2.416, -18.424, 11.296], [-4.383, -20.592, 11.296], [-0.986, -1.082, 11.296], [-2.953, -3.25, 11.296], [-4.92, -5.417, 11.296], [0.265, -7.585, 11.296], [-1.701, -9.753, 11.296], [-3.668, -11.921, 11.296], [-5.635, -14.088, 11.296], [-5.326, -16.172, 9.458], [-0.141, -18.34, 9.458], [-2.108, -20.508, 9.458], [-5.863, -0.998, 9.458], [-0.678, -3.165, 9.458], [-2.644, -5.333, 9.458], [-4.611, -7.501, 9.458], [0.574, -9.669, 9.458], [-1.393, -11.836, 9.458], [-3.36, -14.004, 9.458], [-0.437, -14.421, 9.032], [-2.404, -16.589, 9.032], [-4.371, -18.757, 9.032], [0.814, -20.924, 9.032], [-2.94, -1.414, 9.032], [-4.907, -3.582, 9.032], [0.278, -5.75, 9.032], [-1.689, -7.918, 9.032], [-3.656, -10.086, 9.032], [-5.622, -12.253, 9.032], [-5.314, -14.337, 7.353], [-0.129, -16.505, 7.353], [-2.096, -18.672, 7.353], [-4.062, -20.84, 7.353], [-0.665, -1.33, 7.353], [-2.632, -3.498, 7.353], [-4.599, -5.666, 7.353], [0.586, -7.834, 7.353], [-1.38, -10.001, 7.353], [-3.347, -12.169, 7.353], [-0.425, -12.586, 7.0], [-2.392, -14.754, 7.0], [-4.358, -16.921, 7.0], [0.827, -19.089, 7.0], [-1.14, -21.257, 7.0], [-4.895, -1.747, 7.0], [0.29, -3.915, 7.0], [-1.676, -6.082, 7.0], [-3.643, -8.25, 7.0], [-5.61, -10.418, 7.0]]}, "structure_after_dft": {"cell_A": [[-7.152, 0.0, 0.0], [1.788, -21.678, 0.0], [0.0, 0.0, 30.322]], "symbols": ["Ga", "Ga", "S", "S", "Ga", "Ga", "S", "S", "Ga", "Ga", "S", "S", "Ga", "Ga", "S", "S", "Ga", "Ga", "S", "S", "Ga", "Ga", "S", "S", "Ga", "Ga", "S", "S", "Ga", "Ga", "S", "S", "Ga", "Ga", "S", "S", "Ga", "Ga", "S", "S", "Ga", "Ga", "S", "S", "Ga", "Ga", "S", "S", "Ga", "Ga", "S", "S", "Ga", "Ga", "S", "S", "Ti", "Ti", "Ti", "Ti", "Ti", "Ti", "Ti", "Ti", "Ti", "Ti", "Ti", "Ti", "Ti", "Ti", "Ti", "Ti", "Ti", "Ti", "Ti", "Ti", "Ti", "Ti", "Ti", "Ti", "Ti", "Ti", "Ti", "Ti", "Ti", "Ti", "Ti", "Ti", "Ti", "Ti", "Ti", "Ti", "Ti", "Ti", "Ti", "Ti", "Ti", "Ti", "Ti", "Ti", "Ti", "Ti", "Ti", "Ti", "Ti", "Ti", "Ti", "Ti", "Ti", "Ti", "Ti", "Ti", "Ti", "Ti", "Ti", "Ti", "Ti", "Ti", "Ti", "Ti", "Ti", "Ti", "Ti", "Ti", "Ti", "Ti", "Ti", "Ti", "Ti", "Ti", "Ti", "Ti", "Ti", "Ti", "Ti", "Ti", "Ti", "Ti", "Ti", "Ti", "Ti", "Ti", "Ti", "Ti", "Ti", "Ti", "Ti", "Ti", "Ti", "Ti", "Ti", "Ti", "Ti", "Ti", "Ti", "Ti"], "positions_A": [[-4.167, -19.774, 22.072], [-4.179, -19.637, 19.485], [-4.185, -17.689, 23.115], [-3.49, -17.337, 17.306], [-6.061, -16.664, 22.13], [-5.988, -17.37, 19.797], [-5.742, -14.565, 23.104], [-7.107, -13.347, 17.476], [-0.508, -19.697, 22.386], [0.374, -19.715, 20.123], [-0.663, -17.617, 23.363], [0.105, -16.884, 17.723], [-2.342, -16.767, 21.938], [-3.501, -17.136, 19.702], [-2.154, -14.67, 23.041], [-3.316, -14.152, 17.655], [-3.918, -13.646, 21.997], [-3.666, -13.101, 19.665], [-3.905, -11.467, 22.965], [-4.99, -10.947, 17.085], [-5.73, -10.502, 21.832], [-5.05, -11.023, 19.487], [-5.794, -8.296, 22.704], [-6.081, -8.097, 17.735], [-0.356, -13.582, 22.02], [-0.729, -12.977, 19.687], [-0.322, -11.446, 23.053], [-1.255, -10.511, 17.6], [-2.076, -10.4, 21.961], [-2.327, -10.95, 19.612], [-2.188, -8.227, 22.776], [-2.451, -7.76, 17.885], [-3.996, -7.442, 21.454], [-4.092, -8.68, 19.364], [-3.907, -5.246, 22.157], [-4.319, -5.482, 17.886], [-5.718, -4.084, 21.366], [-5.693, -3.906, 18.936], [-5.613, -2.234, 22.701], [-5.216, -2.068, 17.542], [-0.416, -7.374, 21.571], [-0.597, -7.242, 19.143], [-0.457, -5.131, 22.147], [-0.344, -5.119, 18.027], [-2.238, -4.079, 20.951], [-2.342, -3.783, 18.406], [-2.167, -2.312, 22.512], [-1.283, -1.528, 18.415], [-3.912, -0.98, 21.688], [-2.784, -0.119, 19.66], [-4.131, 0.826, 23.139], [-3.44, 0.865, 17.636], [-0.328, -1.048, 21.929], [0.206, -0.2, 19.727], [-0.474, 0.794, 23.347], [-0.312, 1.791, 16.462], [0.25, -0.405, 16.75], [-1.876, -2.044, 16.131], [-3.952, -3.928, 16.124], [-5.964, -6.236, 16.155], [-0.922, -8.618, 16.143], [-2.897, -10.91, 15.929], [-4.899, -13.175, 16.135], [0.346, -15.184, 16.013], [-1.506, -17.437, 15.982], [-3.385, -19.657, 16.615], [-0.662, -20.002, 15.648], [-4.304, -0.544, 15.77], [-6.399, -2.712, 15.541], [-1.165, -4.714, 15.719], [-3.162, -6.804, 15.791], [-5.089, -9.002, 15.666], [0.09, -11.428, 15.865], [-1.893, -13.449, 15.781], [-3.749, -15.584, 15.663], [-5.553, -17.668, 15.876], [-5.351, -19.843, 13.901], [-1.954, -0.332, 13.901], [-3.921, -2.5, 13.901], [-5.888, -4.668, 13.901], [-0.703, -6.836, 13.901], [-2.67, -9.004, 13.901], [-4.636, -11.172, 13.901], [0.549, -13.339, 13.901], [-1.418, -15.507, 13.901], [-3.385, -17.675, 13.901], [-0.462, -18.092, 13.566], [-2.429, -20.259, 13.566], [-6.184, -0.749, 13.566], [-0.999, -2.917, 13.566], [-2.965, -5.085, 13.566], [-4.932, -7.253, 13.566], [0.253, -9.42, 13.566], [-1.714, -11.588, 13.566], [-3.681, -13.756, 13.566], [-5.647, -15.924, 13.566], [-5.339, -18.007, 11.693], [-0.154, -20.175, 11.693], [-3.908, -0.665, 11.693], [-5.875, -2.833, 11.693], [-0.69, -5.001, 11.693], [-2.657, -7.168, 11.693], [-4.624, -9.336, 11.693], [0.561, -11.504, 11.693], [-1.405, -13.672, 11.693], [-3.372, -15.84, 11.693], [-0.45, -16.256, 11.327], [-2.416, -18.424, 11.327], [-4.383, -20.592, 11.327], [-0.986, -1.082, 11.327], [-2.953, -3.25, 11.327], [-4.92, -5.417, 11.327], [0.265, -7.585, 11.327], [-1.701, -9.753, 11.327], [-3.668, -11.921, 11.327], [-5.635, -14.088, 11.327], [-5.326, -16.172, 9.457], [-0.141, -18.34, 9.457], [-2.108, -20.508, 9.457], [-5.863, -0.998, 9.457], [-0.678, -3.165, 9.457], [-2.644, -5.333, 9.457], [-4.611, -7.501, 9.457], [0.574, -9.669, 9.457], [-1.393, -11.836, 9.457], [-3.36, -14.004, 9.457], [-0.437, -14.421, 9.102], [-2.404, -16.589, 9.102], [-4.371, -18.757, 9.102], [0.814, -20.924, 9.102], [-2.94, -1.414, 9.102], [-4.907, -3.582, 9.102], [0.278, -5.75, 9.102], [-1.689, -7.918, 9.102], [-3.656, -10.086, 9.102], [-5.622, -12.253, 9.102], [-5.314, -14.337, 7.351], [-0.129, -16.505, 7.351], [-2.096, -18.672, 7.351], [-4.062, -20.84, 7.351], [-0.665, -1.33, 7.351], [-2.632, -3.498, 7.351], [-4.599, -5.666, 7.351], [0.586, -7.834, 7.351], [-1.38, -10.001, 7.351], [-3.347, -12.169, 7.351], [-0.425, -12.586, 7.002], [-2.392, -14.754, 7.002], [-4.358, -16.921, 7.002], [0.827, -19.089, 7.002], [-1.14, -21.257, 7.002], [-4.895, -1.747, 7.002], [0.29, -3.915, 7.002], [-1.676, -6.082, 7.002], [-3.643, -8.25, 7.002], [-5.61, -10.418, 7.002]]}}], "notes_on_the_results": {"notes": ["in the first cell, the atoms of the sheet's lowest plane lie from 1.13 to 2.46 Å over the contact's top plane, and the barriers are means over places that differ by up to 1.06 eV", "in the second cell, the contact's top atoms have rearranged, by up to 0.75 Å over the learned potential's relaxation and DFT's, while the slab's underside was held flat, so the barriers and the step in the vacuum level include any change that this makes in the contact", "in the second cell, the atoms of the sheet's lowest plane lie from 0.26 to 2.22 Å over the contact's top plane, and the barriers are means over places that differ by up to 0.79 eV", "a bond in the sheet has changed by over 10%, so the barriers only say where the free sheet's edges would lie"]}, "run_times": ["starting structure from the learned potential PET-MAD, 2 runs (136 to 156 atoms): 163 to 194 s each on 16 vCPUs (AMD EPYC).", "r²SCAN+rVV10 relaxation in our DFT code, 5 runs (136 to 156 atoms): 2,694 to 5,695 s each on 60 vCPUs (AMD EPYC, Intel Xeon).", "r²SCAN+rVV10 single point in our DFT code, 2 runs (136 to 156 atoms): 241 to 485 s each on 60 vCPUs (Intel Xeon).", "r²SCAN+rVV10 single points on the whole and its two parts in our DFT code, 2 runs (136 to 156 atoms): 626 to 761 s each on 60 vCPUs (Intel Xeon)."]}